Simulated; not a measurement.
{"formula": "La5Rh2Ga", "space_group": "I4/mcm", "property": "relaxed structure and formation energy", "method": {"name": "r²SCAN", "program": "dft", "known_error": "On alloys and other crystals with few anions or none in our tests, it missed measured formation enthalpies by 0.05 eV per atom and volumes by 1.5% on average. Its competing phases and elements may have used any of our builds. Put on one zero, their energies agreed within 0.13 meV per atom in nine of ten, but about one magnetic run in fifty ended in another state."}, "notes": ["A learned potential took the relaxation's first steps, and DFT finished it. No distortion of lower symmetry was looked for, except any that an order of spins or orbitals brings, so the crystal may be unstable against one.", "The hull is built from a list of measured and predicted phases of these elements, in the same method. Most of those were relaxed by a learned potential and then loosely by DFT, which in a few left the potential's cell as it was.", "In our tests the cohesive energies of 22 transition metals missed by 0.4 eV per atom on average, and a compound carries its elements' errors in proportion.", "The states at the Fermi level are averaged over about 0.1 eV.", "A label such as La1 counts that element's sites, in the structure's order.", "The formation energy is relative to double hcp La, fcc Rh and α-Ga.", "Our list of phases has no other structure of this formula, so none was compared."], "caution": "Some of these results are doubtful; see the notes after them.", "structure": {"cell": {"a": 8.029, "c": 13.814}, "sites": [["La", "4c", 0, 0, 0], ["La", "16l", 0.1644, 0.6644, 0.1382], ["Rh", "8h", 0.3648, 0.8648, 0], ["Ga", "4a", 0, 0, 0.25]], "relaxed_in": "r²SCAN", "before_relaxation": {"source": "a calculated one from the Alexandria database", "space_group": "I4/mcm", "cell": {"a": 8.04, "c": 13.747}, "sites": [["La", "4c", 0, 0, 0], ["La", "16l", 0.1636, 0.6636, 0.1397], ["Rh", "8h", 0.3639, 0.8639, 0], ["Ga", "4a", 0, 0, 0.25]]}}, "values": {"formation_energy_eV_per_atom": -0.614, "energy_above_hull_meV_per_atom": 21, "cohesive_energy_eV_per_atom": 4.79, "band_gap_eV": 0.0, "states_at_fermi_level_per_eV_per_atom": 0.94, "unenhanced_sommerfeld_coefficient_mJ_per_K2_per_mol_of_atoms": 2.21, "density_g_per_cm3": 7.23, "volume_Å3_per_atom": 27.83, "magnetic_order": "ferromagnetic", "kind_of_order_is_decided_in_this_method": true, "net_moment_μB_per_formula_unit": 1.23, "dimensions_of_bonding": 3, "is_polar": false, "nearest_neighbours_Å": {"La–Rh": 2.97, "La–Ga": 3.37}, "neighbours": {"La1": "4 Rh at 3.12 Å, 2 Ga at 3.45 Å and 8 La at 3.56 Å", "La2": "3 Rh (1 at 2.97 and 2 at 3.08 Å), 2 Ga at 3.37 Å and 5 La at 3.56 to 3.82 Å", "Rh": "8 La (2 at 2.97, 4 at 3.08 and 2 at 3.12 Å) and 1 Rh at 3.07 Å", "Ga": "10 La (8 at 3.37 and 2 at 3.45 Å)"}, "lowest_mixture_of_other_formulas": [{"formula": "La7Rh3", "space_group": "P6_3mc", "share_of_atoms": 0.417, "formation_energy_eV_per_atom": -0.572, "structure_is_from": "the Materials Project"}, {"formula": "La5Rh3", "space_group": "P-1", "share_of_atoms": 0.333, "formation_energy_eV_per_atom": -0.67, "structure_is_from": "Alexandria"}, {"formula": "LaGa", "space_group": "Cmcm", "share_of_atoms": 0.25, "formation_energy_eV_per_atom": -0.69, "structure_is_from": "the Materials Project"}], "energy_above_that_mixture_meV_per_atom": 21}, "notes_on_the_results": {"notes": ["In a separate calculation of its elastic constants at 0 K, a strain lowered the structure's energy, so it came out mechanically unstable. These values are for it undistorted.", "DFT often gives a metal weak moments that the real one lacks, so this one's may not be real."]}, "run_times": {"relaxation_and_ground_state": ["The learned potential PET-MAD, first guess at the structure, which DFT may not use (16 atoms): 23 s on 4 vCPUs (AMD EPYC).", "r²SCAN single point, 7 runs (16 atoms): from 22 s (75 k-points, light settings) to 82 s (75 k-points, spin-polarised, light settings) on 4 vCPUs (Intel Xeon), summing to 6.5 min.", "r²SCAN single point, 4 runs (16 atoms, spin-polarised): from 52 s (200 k-points) to 82 s (75 k-points, light settings) on 16 vCPUs, summing to 4.5 min.", "r²SCAN relaxation (16 atoms, 5×5×5 k-mesh, spin-polarised, 6 steps): 32 s on 16 vCPUs (AMD EPYC).", "r²SCAN single point with band energies (16 atoms, 200 k-points, bands at 59 k-points, spin-polarised): 69 s on 16 vCPUs (Intel Xeon).", "Together these used 2.1 vCPU-hours."]}}